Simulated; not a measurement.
{"material": "amorphous SiO₂/largely crystalline HfO₂ with an oxide layer of 50% Ce and 50% In", "family": "dipole layers between amorphous silica and largely crystalline hafnia", "design": {"dopant": "Ce", "codopant": "In", "share": 50}, "added_cations_1e14_per_cm2": {"Ce": 3.63, "In": 3.63}, "method": "Learned potentials made this structure. NEP89 quenched the two films, and PET-MAD relaxed them, and then, with every mass set to 25 u, melted the middle of the stack at 5000 K, held it at 3200 K for 4.5 ps, cooled it to 1400 K in 9 ps and then to 100 K, and relaxed it. r²SCAN at 500 eV (PAW, Γ point, dipole correction) then relaxed it for up to 12 steps, towards 0.12 eV/Å. Atoms tagged 0 stayed where the potentials put them, and those tagged 2 moved as one body. The undoped stacks' and crystalline oxides' values were calculated beforehand in the DFT code, with the same PAW files. A threshold shift is the vacuum step of a blank, which is the same stack with a layer of HfO₂, less this stack's.", "check_against_measurements": "This method missed its check: for six elements, differences between mean shifts were 0.32 V off, where 0.25 was allowed and predicting no change gives 0.44. That supports a large change's direction, and not its size. The other quantities are unchecked. No measured shift was compared for Ce. No measured shift was compared for In.", "limits": "There is no silicon channel, gate metal or fixed charge, and the layer was put at the interface by hand. The potentials have no explicit long-range electrostatics. PET-MAD's energies favour large dipoles more than r²SCAN's do, so it probably exaggerates differences between layers. The slab's free faces can set its gap. The melt's height is fixed by an assumed volume for each oxide, which the added thickness mostly repeats.", "note": "This is one small glass. Its step scatters from glass to glass by 0.6 to 1.2 V, depending on the layer, so only the mean of many is a prediction. A state's shares are as the DFT code divides it among the atoms, and another division would give other shares.", "zero_of_the_shifts": "The blank only adds HfO₂ to HfO₂, which should shift nothing, yet its vacuum step lies 0.26 ± 0.05 V from that of the stack with no layer, for an unknown cause. So the zero of these shifts is unsure by about that much, and those from the blank were mostly more negative than the measured ones.", "threshold_shift_of_all_cells_V": {"mean": -0.339, "standard_error": 0.061, "cells": 121, "mean_from_the_stack_with_no_layer": -0.083}, "r2SCAN": {"vacuum_step_hafnia_less_silica_eV": -1.798, "slab_gap_eV": 1.036, "highest_filled_state_shares": {"O": 0.94, "Si": 0.03, "Hf": 0.0, "In": 0.0, "Ce": 0.03}, "lowest_empty_state_shares": {"O": 0.04, "Si": 0.0, "Hf": 0.0, "In": 0.0, "Ce": 0.95}, "threshold_shift_V": 0.8, "largest_force_left_eV_per_angstrom": 0.08, "dopants": {"Ce": {"effective_coordination_number": 5.51, "oxygen_bond_angstrom": 2.26, "share_of_its_oxygens_on_Si": 0.3, "share_of_its_oxygens_on_Hf": 0.55}, "In": {"effective_coordination_number": 4.49, "oxygen_bond_angstrom": 2.095, "share_of_its_oxygens_on_Si": 0.65, "share_of_its_oxygens_on_Hf": 0.35}}, "Si_O_Si_bridges": 41, "oxygens_on_one_Si": 15, "O_O_bonds": 0}, "structure_from_the_learned_potentials": {"cell_angstrom": [10.5, 10.5, 29.0], "elements": "O O Si Si Si Si O Si O O O Si O O O O O O O O Si Si Si Si O O O O O O O Si O O O O O O Si O Si O O O Si Si Si Si O O Si Si Si O O O Si O O O O O O Si Si Si O O O O O O Hf O O O Hf O Hf O O Hf Hf O Hf O O O O Hf O Hf Hf O O O O O O O O O O O O O O O O Hf O O Hf Hf O Hf O O O O Hf Hf Hf O Hf Hf Hf Hf O O O O O O Hf O O O O Hf Hf O O Hf In O Ce O O O O O O Ce O Ce O O In O O In In O O Ce", "tags": "0100001111100111010100100100001000100110110110111110111110110001001100001121112222212221222111221122212121111112122221121212122112112221121121211111111111111111111111", "positions_angstrom": [[1.488, 1.186, 6.844], [3.616, 1.284, 10.057], [5.208, 3.607, 6.188], [2.001, 6.512, 8.409], [0.108, 1.765, 7.539], [2.524, 10.424, 6.618], [1.418, 1.677, 15.036], [10.099, 1.162, 10.377], [5.314, 1.88, 11.807], [7.565, 1.042, 13.178], [8.829, 2.185, 10.589], [10.142, 4.735, 7.839], [2.964, 9.984, 8.137], [8.694, 7.634, 10.161], [4.768, 9.79, 10.294], [0.634, 1.001, 11.622], [0.076, 7.246, 5.045], [9.091, 6.336, 13.656], [6.92, 10.474, 6.057], [4.675, 1.324, 14.909], [5.449, 0.636, 6.391], [6.545, 5.991, 6.33], [4.802, 5.938, 11.64], [3.738, 6.014, 6.053], [5.057, 3.62, 7.805], [6.775, 3.705, 9.592], [7.717, 6.801, 5.574], [5.443, 2.107, 5.711], [2.614, 6.814, 5.221], [1.752, 9.341, 5.687], [2.153, 7.098, 9.851], [5.653, 4.68, 8.868], [9.348, 0.839, 7.029], [1.266, 7.563, 7.413], [7.499, 9.667, 11.194], [9.539, 5.99, 7.018], [3.376, 6.123, 7.638], [3.463, 6.849, 11.977], [0.239, 6.21, 13.611], [9.103, 8.836, 6.16], [7.146, 8.489, 15.401], [0.382, 1.78, 9.115], [10.342, 3.314, 7.058], [9.669, 10.165, 9.998], [8.271, 3.686, 10.2], [9.23, 7.217, 5.974], [4.416, 0.54, 11.411], [7.047, 10.089, 12.697], [4.78, 5.301, 10.107], [9.22, 4.44, 9.145], [1.016, 0.127, 15.213], [4.172, 0.146, 9.016], [2.048, 7.411, 11.407], [8.13, 4.441, 11.638], [0.791, 6.689, 12.151], [6.522, 6.957, 15.316], [1.594, 10.374, 12.282], [7.96, 9.428, 8.254], [3.13, 0.382, 12.52], [7.453, 8.993, 13.877], [6.523, 4.466, 5.762], [3.907, 4.44, 5.625], [3.986, 0.092, 5.871], [8.378, 9.186, 9.865], [1.427, 7.761, 5.796], [8.323, 10.082, 6.827], [6.097, 6.843, 11.9], [4.772, 4.802, 12.855], [5.176, 6.732, 5.863], [1.083, 5.178, 8.449], [6.45, 5.825, 7.981], [5.37, 0.556, 8.01], [7.586, 1.617, 19.649], [10.15, 10.31, 15.959], [7.581, 4.333, 22.133], [2.338, 5.767, 20.195], [5.766, 9.861, 18.164], [7.811, 3.661, 19.485], [7.582, 8.114, 23.512], [0.586, 6.867, 21.93], [4.081, 4.339, 22.142], [5.832, 5.45, 22.416], [4.079, 8.117, 23.518], [9.424, 5.69, 20.261], [5.832, 0.206, 22.425], [0.581, 4.338, 22.142], [9.331, 1.568, 23.905], [5.703, 2.972, 20.392], [2.33, 1.573, 23.912], [4.081, 2.869, 23.536], [5.831, 1.57, 23.902], [9.532, 4.246, 18.562], [7.696, 6.896, 19.715], [0.858, 3.486, 19.337], [2.331, 9.265, 23.949], [2.331, 4.018, 23.955], [9.43, 4.258, 16.456], [9.259, 0.568, 20.41], [9.328, 4.013, 23.954], [0.584, 9.592, 22.132], [4.074, 1.62, 21.949], [3.972, 8.465, 18.097], [2.33, 6.823, 23.896], [7.77, 10.334, 18.248], [7.58, 1.615, 21.947], [0.595, 0.143, 18.404], [2.769, 5.891, 16.379], [6.152, 8.189, 19.305], [9.337, 8.126, 19.311], [2.104, 7.687, 16.056], [7.769, 5.76, 18.017], [4.069, 6.868, 21.932], [0.622, 7.05, 19.739], [0.583, 8.115, 23.517], [5.833, 9.261, 23.944], [2.331, 0.211, 22.43], [7.581, 9.588, 22.126], [1.045, 8.24, 17.782], [5.907, 5.843, 20.295], [4.079, 9.592, 22.132], [2.364, 9.672, 18.631], [0.581, 2.868, 23.537], [4.318, 1.66, 19.872], [9.332, 6.818, 23.884], [0.407, 1.58, 19.786], [9.331, 5.449, 22.416], [2.331, 5.455, 22.421], [4.202, 7.162, 19.755], [5.817, 0.254, 20.219], [5.834, 4.015, 23.955], [3.925, 0.457, 18.138], [2.371, 0.659, 20.222], [5.829, 6.821, 23.883], [0.583, 1.62, 21.95], [7.581, 2.866, 23.533], [4.2, 5.736, 18.419], [9.364, 2.18, 18.526], [9.33, 9.258, 23.942], [1.951, 3.433, 16.802], [9.488, 9.479, 17.671], [9.333, 0.205, 22.425], [1.015, 9.962, 13.731], [7.579, 6.862, 21.928], [2.357, 4.752, 18.281], [8.172, 5.689, 15.659], [6.013, 1.786, 18.166], [6.531, 2.971, 13.051], [2.331, 9.928, 16.0], [3.633, 3.158, 18.714], [1.759, 8.994, 11.468], [0.738, 7.204, 14.792], [4.868, 4.034, 16.307], [6.96, 4.314, 14.574], [3.702, 2.143, 16.47], [8.434, 8.238, 16.36], [5.864, 4.187, 18.622], [6.001, 9.446, 16.103], [5.397, 10.03, 12.689], [4.311, 9.834, 14.475], [2.325, 8.305, 20.088], [0.729, 4.701, 13.833], [0.486, 3.46, 15.367], [8.093, 6.547, 11.776], [3.753, 7.88, 14.841], [0.542, 5.749, 18.206], [4.659, 5.679, 14.974]]}, "structure_after_r2SCAN": {"cell_angstrom": [10.5, 10.5, 29.0], "elements": "O O Si Si Si Si O Si O O O Si O O O O O O O O Si Si Si Si O O O O O O O Si O O O O O O Si O Si O O O Si Si Si Si O O Si Si Si O O O Si O O O O O O Si Si Si O O O O O O Hf O O O Hf O Hf O O Hf Hf O Hf O O O O Hf O Hf Hf O O O O O O O O O O O O O O O O Hf O O Hf Hf O Hf O O O O Hf Hf Hf O Hf Hf Hf Hf O O O O O O Hf O O O O Hf Hf O O Hf In O Ce O O O O O O Ce O Ce O O In O O In In O O Ce", "tags": "0100001111100111010100100100001000100110110110111110111110110001001100001121112222212221222111221122212121111112122221121212122112112221121121211111111111111111111111", "positions_angstrom": [[1.488, 1.186, 6.844], [3.646, 1.346, 9.994], [5.208, 3.607, 6.188], [2.001, 6.512, 8.409], [0.108, 1.765, 7.539], [2.524, 10.424, 6.618], [1.664, 2.065, 14.634], [10.145, 1.208, 10.344], [5.425, 2.065, 11.62], [7.671, 1.35, 13.084], [8.869, 2.212, 10.55], [10.142, 4.735, 7.839], [2.964, 9.984, 8.137], [8.612, 7.743, 10.2], [4.801, 9.85, 10.302], [0.694, 1.098, 11.585], [0.076, 7.246, 5.045], [9.115, 6.597, 13.487], [6.92, 10.474, 6.057], [4.93, 1.847, 14.587], [5.449, 0.636, 6.391], [6.545, 5.991, 6.33], [4.714, 5.949, 11.592], [3.738, 6.014, 6.053], [5.057, 3.62, 7.805], [6.776, 3.736, 9.602], [7.717, 6.801, 5.574], [5.443, 2.107, 5.711], [2.614, 6.814, 5.221], [1.752, 9.341, 5.687], [2.26, 7.184, 9.792], [5.653, 4.68, 8.868], [9.348, 0.839, 7.029], [1.266, 7.563, 7.413], [7.548, 9.987, 11.042], [9.539, 5.99, 7.018], [3.376, 6.123, 7.638], [3.418, 6.894, 11.981], [0.253, 6.471, 13.39], [9.103, 8.836, 6.16], [7.365, 8.954, 15.21], [0.434, 1.829, 9.098], [10.342, 3.314, 7.058], [9.777, 10.189, 9.947], [8.276, 3.703, 10.201], [9.23, 7.217, 5.974], [4.535, 0.698, 11.326], [7.194, 10.401, 12.556], [4.768, 5.352, 10.075], [9.214, 4.472, 9.147], [1.233, 0.55, 14.973], [4.172, 0.146, 9.016], [2.107, 7.593, 11.309], [8.117, 4.484, 11.628], [0.739, 7.034, 11.955], [6.682, 7.457, 15.22], [1.761, 10.538, 12.174], [7.96, 9.428, 8.254], [3.267, 0.611, 12.462], [7.709, 9.293, 13.656], [6.523, 4.466, 5.762], [3.907, 4.44, 5.625], [3.986, 0.092, 5.871], [8.417, 9.292, 9.832], [1.427, 7.761, 5.796], [8.323, 10.082, 6.827], [5.993, 6.826, 12.044], [4.649, 4.808, 12.783], [5.176, 6.732, 5.863], [1.083, 5.178, 8.449], [6.45, 5.825, 7.981], [5.37, 0.556, 8.01], [7.884, 2.181, 19.283], [10.33, 10.896, 15.684], [7.878, 4.904, 21.73], [2.635, 6.312, 19.776], [6.037, 10.387, 17.864], [8.105, 4.194, 19.143], [7.879, 8.685, 23.109], [0.883, 7.438, 21.528], [4.378, 4.909, 21.74], [6.129, 6.02, 22.013], [4.377, 8.688, 23.115], [9.707, 6.238, 19.871], [6.129, 0.776, 22.022], [0.879, 4.908, 21.739], [9.628, 2.139, 23.502], [5.934, 3.576, 20.031], [2.628, 2.144, 23.509], [4.378, 3.44, 23.133], [6.129, 2.141, 23.5], [9.808, 4.766, 18.207], [7.978, 7.428, 19.347], [1.128, 4.045, 19.009], [2.629, 9.836, 23.546], [2.628, 4.588, 23.552], [9.569, 4.627, 16.139], [9.572, 1.074, 19.992], [9.625, 4.584, 23.551], [0.881, 10.162, 21.73], [4.371, 2.19, 21.546], [4.305, 9.017, 17.801], [2.627, 7.393, 23.493], [8.003, 10.954, 17.909], [7.877, 2.186, 21.544], [0.926, 0.722, 18.007], [2.946, 6.379, 16.046], [6.472, 8.737, 18.971], [9.608, 8.685, 18.994], [2.177, 8.105, 15.689], [8.032, 6.262, 17.649], [4.366, 7.438, 21.529], [0.893, 7.597, 19.341], [0.88, 8.686, 23.114], [6.131, 9.832, 23.541], [2.629, 0.782, 22.027], [7.879, 10.159, 21.723], [1.298, 8.766, 17.449], [6.19, 6.384, 19.893], [4.377, 10.163, 21.73], [2.66, 10.198, 18.253], [0.878, 3.439, 23.134], [4.593, 2.232, 19.488], [9.63, 7.389, 23.481], [0.717, 2.131, 19.406], [9.628, 6.02, 22.013], [2.628, 6.026, 22.018], [4.482, 7.664, 19.366], [6.099, 0.83, 19.834], [6.132, 4.586, 23.552], [4.232, 1.005, 17.75], [2.675, 1.2, 19.835], [6.127, 7.392, 23.48], [0.88, 2.191, 21.547], [7.878, 3.437, 23.13], [4.479, 6.254, 18.006], [9.663, 2.704, 18.154], [9.627, 9.829, 23.539], [2.046, 3.899, 16.462], [9.718, 10.093, 17.436], [9.63, 0.776, 22.022], [1.238, 10.102, 13.648], [7.877, 7.432, 21.526], [2.608, 5.269, 17.897], [8.274, 6.069, 15.418], [6.309, 2.431, 17.819], [6.422, 3.136, 13.083], [2.568, 10.43, 15.801], [3.841, 3.662, 18.314], [1.996, 9.194, 11.333], [0.758, 7.426, 14.59], [4.857, 4.47, 15.937], [6.894, 4.858, 14.383], [3.771, 2.631, 16.11], [8.632, 8.839, 16.198], [6.134, 4.706, 18.22], [6.216, 9.983, 15.798], [5.552, 10.29, 12.598], [4.481, 10.291, 14.374], [2.588, 8.842, 19.712], [0.755, 4.961, 13.498], [0.563, 3.742, 15.054], [7.992, 6.58, 11.71], [3.857, 8.331, 14.567], [0.794, 6.278, 17.808], [4.858, 6.177, 14.645]]}, "run_times": ["melt and quench of 2 cells with the learned potential PET-MAD, 64 runs (166 atoms): 2,064 to 6,425 s each on 4 vCPUs (AMD EPYC, Intel Xeon).", "r²SCAN relaxation, 127 runs (166 atoms): 439 to 4,465 s each on 16 vCPUs (AMD EPYC, Intel Xeon).", "HSE06 single point, 4 runs (166 atoms): 802 to 1,595 s each on 16 vCPUs (AMD EPYC, Intel Xeon).", "r²SCAN relaxation, with no result as it passed its time limit: 21,604 s on 16 vCPUs (AMD EPYC)."]}